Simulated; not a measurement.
{"formula": "Ti2PdCu2", "space_group": "P4/nmm", "property": "plasma frequency and Fermi velocity", "method": {"name": "r²SCAN", "program": "The DFT code and BoltzTraP2 26.3.1", "known_error": "In our tests on 28 metals, its plasma frequencies missed the measured ones by 13% in the median and were mostly too high, most of all in the magnets Fe and FeSn, at 1.7 and 2.6 times the measured."}, "notes": ["BoltzTraP2 interpolated the bands from 363 irreducible k-points. The sums over the Fermi surface are at 300 K, without spin–orbit coupling. The plasma frequency is Drude's, unscreened. All electrons are taken to have one mean free path λ, which isn't calculated. Correlations that make electrons heavier are left out."], "values": {"plasma_frequency_eV": 3.16, "rms_fermi_velocity_1e5_m_per_s": 3.71, "resistivity_times_mean_free_path_1e-16_ohm_m2": 18.6, "lowest_plasma_frequency_eV": 1.13, "highest_plasma_frequency_eV": 3.79, "resistivity_times_mean_free_path_along_best_axis_1e-16_ohm_m2": 13.0, "resistivity_times_mean_free_path_along_worst_axis_1e-16_ohm_m2": 143}, "structure": {"origin_choice": 2, "cell": {"a": 3.188, "c": 13.959}, "sites": [["Ti", "2c", 0.25, 0.25, 0.0597], ["Ti", "2c", 0.25, 0.25, 0.6439], ["Pd", "2c", 0.25, 0.25, 0.26], ["Cu", "2c", 0.25, 0.25, 0.4571], ["Cu", "2c", 0.25, 0.25, 0.8436]], "relaxed_in": "r²SCAN", "starting_structure": "a calculated one, made by putting other elements into a structure from the Materials Project or the Crystallography Open Database and relaxing it with the learned potential PET-OMat"}, "ground_state": {"method": "r²SCAN", "program": "dft", "energy_above_hull_meV_per_atom": 14, "magnetic_order": "none"}, "notes_on_the_results": {"notes": ["The plasma frequency is 3.79 eV in the ab plane and 1.13 along c, with a root mean square of 3.16. On their own k-mesh, these sums have 0.39 states per eV and atom at the Fermi level.", "The resistivity times λ is 13.0 × 10⁻¹⁶ Ω m² in the ab plane and 143 along c, with a harmonic mean of 18.6."]}, "run_times": {"this_property": ["r²SCAN single point with band energies (10 atoms, 288 k-points, bands at 70 k-points): 17 s on 4 vCPUs (AMD EPYC).", "r²SCAN single point with band energies, 4 runs (10 atoms, 288 k-points): from 12 s (bands at 156 k-points) to 16 s (bands at 320 k-points) on 16 vCPUs (AMD EPYC), summing to 57 s.", "BoltzTraP2, band interpolation and Boltzmann transport, 3 runs (10 atoms, 6 bands): from 3 s (70 irreducible k-points) to 4 s (363 irreducible k-points) on 4 vCPUs (Intel Xeon), summing to 10 s.", "Together these used 17 vCPU-minutes."]}}